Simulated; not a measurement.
{"material": "Fm-3m Cu(110) on Pm-3m FeCo(110)", "family": "joints between two conductors", "design": {"substrate": "FeCo", "film": "Cu", "fit": 1}, "method": "One abrupt interface between two stoichiometric slabs in vacuum, at 0 K, with the film strained to the substrate. Indices are on the axes of each space group's standard setting. Each crystal was relaxed beforehand in r²SCAN+rVV10 in VASP. The learned potential PET-MAD ranked its faces and endings, and with D3 chose the arrangement, and but for magnetic metals and some other magnets set the film's thinning and inner displacements and each slab's far face, which DFT holds as they are. r²SCAN+rVV10 in our DFT code (PAW, 480 eV, dipole correction) relaxed up to 6 Å on each side of the interface, and the same atoms of each slab alone, for up to three pairs of endings. The values are those of the pair with the highest work of separation less the cost of its two cuts, which is the potential's less what the bare slabs gain in DFT.", "check_against_measurements": {"summary": "The works were compared with published values for 30 pairs. The 6 pairs of solid elements, whose values rest on estimated surface energies, were 0.27 J/m² off (root mean square), but the 24 of a metal on a carbide, nitride or boride, mostly measured as liquid drops and then raised by 28% (the median by which the solid metals' calculated surface energies exceed their liquids' measured surface tensions), were 1.3 J/m² too high on average, and their differences hardly beat predicting none (1.15 against 1.26 J/m²). The work functions of 41 faces, nearly all of elements, were 0.31 eV off, and 0.11 eV too low on average. Works between other compounds, and the distance, are unchecked. About a fifth of the library was added after this comparison: most of its magnets, ordered alloys and semimetals, every crystal of over 24 atoms, and those with Pr, Nd or a noble gas.", "properties": {"work of separation": {"bar": "missed, with an error in a change of 1.18 J/m², against a bar of 0.45 and 1.44 for predicting no change", "least_change_taken_as_resolved": "1.45 J/m²"}, "contact potential": {"bar": "missed, with an error in a change of 0.41 eV, against a bar of 0.30 and 0.82 for predicting no change", "least_change_taken_as_resolved": "0.45 eV"}}}, "warnings": ["Nothing tests how far the two crystals would react in time, or whether this interface could be grown. Other faces, endings or oxygen contents can give very different values."], "substrate": {"formula": "FeCo", "space_group": "Pm-3m", "lattice_lengths_A": [2.828, 2.828, 2.828], "face": "(110)", "cells_in_the_ending": 1, "outer_planes_before_relaxing": "FeCo, FeCo at 2.0 Å", "on_the_relaxed_bare_face": "each element's outermost atom lies at a depth of 0.0 Å for Fe and 0.1 Å for Co", "bare_work_function_eV": 5.03}, "film": {"formula": "Cu", "space_group": "Fm-3m", "lattice_lengths_A": [3.569, 3.569, 3.569], "face": "(110)", "cells_in_the_ending": 1, "outer_planes_before_relaxing": "Cu, Cu at 1.3 Å, Cu at 2.5 Å", "note": "The lattice lengths are the unstrained crystal's, and the bare levels the strained film's.", "bare_work_function_eV": 4.53}, "fit": "4 cells of Cu(110) on 3 of FeCo(110), with [1-10] along [1-11], in 33.9 Å² and 76 atoms; the film is strained by −3.0% and −3.0% in the plane and +3.1% along its normal", "values": {"work_of_separation_J_per_m2": 3.6, "shortest_distance_across_A": 2.33, "contact_potential_eV": -0.5}, "standard_errors": {}, "definitions": {"work_of_separation_J_per_m2": "The energy to part the interface into two relaxed slabs, with the film still strained.", "shortest_distance_across_A": "The shortest distance between an atom of the substrate and one of the film.", "contact_potential_eV": "The film's work function less the substrate's, on the bare faces that join."}, "search": ["the learned potential PET-MAD, with D3's dispersion, relaxed 32 placings, and has a work of separation of 3.88 J/m² for this one", "FeCo ends, before relaxing and in one cell of its face, in FeCo, FeCo at 2.0 Å", "the potential has no spin, and was given Cr in place of Fe and Ni in place of Co", "in the search, ferromagnetic FeCo kept its bulk's structure throughout"], "other_endings": [], "bonding": "shortest distance across 2.33 Å (Cu–Fe, the film's atom first); contacts within 1.17 times their covalent radii and 0.7 Å of both atoms' shortest: Cu–Fe 32.4 per nm² at 2.33–2.97 Å, Cu–Co 29.5 per nm² at 2.35–3.01 Å", "structure": {"cell_A": [[2.828, 3.999, 0.0], [-5.656, 3.999, 0.0], [0.0, 0.0, 38.4]], "symbols": "Fe Co Fe Co Fe Co Fe Co Fe Co Fe Co Fe Co Fe Co Fe Co Fe Co Fe Co Fe Co Fe Co Fe Co Fe Co Fe Co Fe Co Fe Co Cu Cu Cu Cu Cu Cu Cu Cu Cu Cu Cu Cu Cu Cu Cu Cu Cu Cu Cu Cu Cu Cu Cu Cu Cu Cu Cu Cu Cu Cu Cu Cu Cu Cu Cu Cu Cu Cu Cu Cu", "substrate_atoms": 36, "positions_from_the_learned_potential_A": [[-2.83, 6.0, 7.45], [-1.41, 4.0, 7.45], [-2.83, 4.0, 9.44], [-1.41, 6.0, 9.44], [-2.83, 6.0, 11.44], [-1.41, 4.0, 11.44], [-2.83, 4.0, 13.44], [-1.41, 6.0, 13.44], [-2.83, 6.0, 15.44], [-1.41, 4.0, 15.44], [-2.83, 4.0, 17.44], [-1.41, 6.0, 17.44], [0.0, 2.0, 7.45], [-4.24, 4.0, 7.45], [0.0, 0.0, 9.44], [1.41, 2.0, 9.44], [0.0, 2.0, 11.44], [-4.24, 4.0, 11.44], [0.0, 0.0, 13.44], [1.41, 2.0, 13.44], [0.0, 2.0, 15.44], [-4.24, 4.0, 15.44], [0.0, 0.0, 17.44], [1.41, 2.0, 17.44], [-0.0, 6.0, 7.45], [1.41, 4.0, 7.45], [0.0, 4.0, 9.44], [-1.41, 2.0, 9.44], [-0.0, 6.0, 11.44], [1.41, 4.0, 11.44], [0.0, 4.0, 13.44], [-1.41, 2.0, 13.44], [-0.0, 6.0, 15.44], [1.41, 4.0, 15.44], [0.0, 4.0, 17.44], [-1.41, 2.0, 17.44], [-1.37, 6.34, 30.95], [-3.49, 6.34, 29.76], [-1.37, 6.34, 28.44], [-3.49, 6.34, 27.17], [-1.37, 6.34, 25.89], [-3.49, 6.34, 24.59], [-1.37, 6.34, 23.38], [-3.82, 6.55, 21.73], [-1.4, 6.37, 21.11], [-3.0, 6.2, 19.39], [1.45, 4.34, 30.95], [-0.67, 4.34, 29.76], [1.46, 4.34, 28.44], [-0.67, 4.34, 27.17], [1.46, 4.34, 25.89], [-0.66, 4.34, 24.59], [1.45, 4.34, 23.37], [-0.37, 4.16, 21.77], [1.44, 4.34, 19.75], [-1.17, 4.48, 19.44], [-2.79, 4.34, 30.95], [-4.91, 4.34, 29.76], [-2.79, 4.34, 28.44], [-4.91, 4.34, 27.17], [-2.79, 4.34, 25.89], [-4.91, 4.34, 24.59], [-2.79, 4.34, 23.4], [-5.24, 4.56, 21.76], [-2.8, 4.36, 21.13], [-4.43, 4.22, 19.43], [0.04, 2.34, 30.95], [-2.08, 2.34, 29.76], [0.04, 2.34, 28.44], [-2.08, 2.34, 27.17], [0.04, 2.34, 25.89], [-2.08, 2.34, 24.59], [0.04, 2.34, 23.37], [-1.81, 2.18, 21.79], [0.02, 2.34, 19.68], [-2.58, 2.46, 19.42]], "relaxed_positions_A": [[-2.83, 6.0, 7.45], [-1.41, 4.0, 7.45], [-2.83, 4.0, 9.44], [-1.41, 6.0, 9.44], [-2.83, 6.0, 11.44], [-1.41, 4.0, 11.44], [-2.83, 4.0, 13.46], [-1.41, 6.0, 13.45], [-2.83, 5.99, 15.47], [-1.4, 4.01, 15.45], [-2.81, 4.02, 17.47], [-1.4, 6.01, 17.44], [0.0, 2.0, 7.45], [-4.24, 4.0, 7.45], [0.0, 0.0, 9.44], [1.41, 2.0, 9.44], [0.0, 2.0, 11.44], [-4.24, 4.0, 11.44], [0.0, -0.0, 13.44], [1.42, 2.0, 13.43], [-0.0, 2.0, 15.42], [-4.25, 3.99, 15.45], [-0.09, -0.03, 17.43], [1.33, 1.96, 17.37], [0.0, 6.0, 7.45], [1.41, 4.0, 7.45], [0.0, 4.0, 9.44], [-1.41, 2.0, 9.44], [0.0, 6.0, 11.44], [1.41, 4.0, 11.44], [-0.01, 4.0, 13.44], [-1.42, 2.0, 13.43], [0.0, 6.01, 15.47], [1.41, 4.0, 15.41], [0.08, 4.02, 17.46], [-1.35, 2.03, 17.37], [-1.37, 6.11, 30.99], [-3.49, 6.11, 29.79], [-1.37, 6.11, 28.48], [-3.49, 6.11, 27.2], [-1.37, 6.11, 25.93], [-3.49, 6.1, 24.61], [-1.36, 6.11, 23.33], [-3.85, 6.32, 21.7], [-1.43, 6.11, 21.05], [-3.06, 5.97, 19.34], [1.46, 4.11, 30.99], [-0.66, 4.11, 29.79], [1.46, 4.11, 28.48], [-0.66, 4.11, 27.2], [1.46, 4.11, 25.93], [-0.67, 4.11, 24.62], [1.45, 4.1, 23.36], [-0.41, 3.93, 21.78], [1.43, 4.1, 19.83], [-1.19, 4.23, 19.42], [-2.79, 4.11, 30.99], [-4.91, 4.11, 29.79], [-2.78, 4.11, 28.48], [-4.9, 4.11, 27.2], [-2.78, 4.11, 25.93], [-4.9, 4.1, 24.61], [-2.78, 4.11, 23.35], [-5.25, 4.31, 21.72], [-2.85, 4.11, 21.08], [-4.45, 3.95, 19.37], [0.04, 2.11, 30.99], [-2.08, 2.11, 29.79], [0.05, 2.11, 28.48], [-2.08, 2.11, 27.2], [0.04, 2.11, 25.93], [-2.08, 2.11, 24.62], [0.04, 2.1, 23.36], [-1.81, 1.92, 21.75], [0.01, 2.1, 19.73], [-2.58, 2.21, 19.37]], "largest_force_eV_per_A": 0.073}, "run_times": ["structure search with the learned potential PET-MAD and D3 (76 atoms): 127 s on 16 vCPUs (AMD EPYC).", "r²SCAN+rVV10 relaxation of a slab in our DFT code, 3 runs (36 to 76 atoms): 46 to 1,322 s each on 16 vCPUs (AMD EPYC).", "r²SCAN+rVV10 single point of a slab in our DFT code (76 atoms): 475 s on 60 vCPUs (Intel Xeon).", "r²SCAN+rVV10 single point of a slab in our DFT code, 2 runs (36 to 40 atoms): 50 to 64 s each on 16 vCPUs (AMD EPYC)."]}